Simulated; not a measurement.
{"formula": "Ba4Pd5As5", "space_group": "Cmcm", "property": "band gap", "method": {"name": "HSE06, without phonons or spin–orbit coupling", "program": "dft", "known_error": "In our tests HSE06 closed several narrow gaps, of up to 0.3 eV, and an optical one of 0.75 eV. A zero can also be false where the real crystal has a lower symmetry."}, "structure": {"cell": {"a": 4.413, "b": 33.234, "c": 9.22}, "sites": [["Ba", "8f", 0, 0.1932, 0.0021], ["Ba", "8f", 0, 0.4219, 0.5009], ["Pd", "4a", 0, 0, 0], ["Pd", "4c", 0, 0.1181, 0.25], ["Pd", "4c", 0, 0.5001, 0.25], ["Pd", "4c", 0, 0.7316, 0.25], ["Pd", "4c", 0, 0.8818, 0.25], ["As", "4c", 0, 0.0414, 0.25], ["As", "4c", 0, 0.2691, 0.25], ["As", "4c", 0, 0.3464, 0.25], ["As", "4c", 0, 0.6547, 0.25], ["As", "4c", 0, 0.9582, 0.25]], "relaxed_in": "r²SCAN", "starting_structure": "a guess, made by putting other elements into another crystal's structure, and relaxing or resizing it with learned potentials"}, "values": {"band_gap_eV": 0.0}, "ground_state": {"method": "r²SCAN", "program": "dft", "energy_above_hull_meV_per_atom": 0, "band_gap_eV": 0.0, "magnetic_order": "none"}, "run_times": {"this_property": ["HSE06 single point with band energies (28 atoms, 15 k-points, bands at 11 k-points): 54 s on 32 vCPUs (Intel Xeon)."]}}